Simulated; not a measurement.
{"material": "amorphous SiO₂/largely crystalline HfO₂ with an oxide layer of 75% Pb and 25% V", "family": "dipole layers between amorphous silica and largely crystalline hafnia", "design": {"dopant": "Pb", "codopant": "V", "share": 25}, "added_cations_1e14_per_cm2": {"Pb": 5.44, "V": 1.81}, "method": "Learned potentials made this structure. NEP89 quenched the two films, and PET-MAD relaxed them, and then, with every mass set to 25 u, melted the middle of the stack at 5000 K, held it at 3200 K for 4.5 ps, cooled it to 1400 K in 9 ps and then to 100 K, and relaxed it. r²SCAN at 500 eV (PAW, Γ point, dipole correction) then relaxed it for up to 12 steps, towards 0.12 eV/Å. Atoms tagged 0 stayed where the potentials put them, and those tagged 2 moved as one body. The undoped stacks' and crystalline oxides' values were calculated beforehand in the DFT code, with the same PAW files. A threshold shift is the vacuum step of a blank, which is the same stack with a layer of HfO₂, less this stack's.", "check_against_measurements": "This method missed its check: for six elements, differences between mean shifts were 0.32 V off, where 0.25 was allowed and predicting no change gives 0.44. That supports a large change's direction, and not its size. The other quantities are unchecked. No measured shift was compared for Pb. No measured shift was compared for V.", "limits": "There is no silicon channel, gate metal or fixed charge, and the layer was put at the interface by hand. The potentials have no explicit long-range electrostatics. PET-MAD's energies favour large dipoles more than r²SCAN's do, so it probably exaggerates differences between layers. The slab's free faces can set its gap. The melt's height is fixed by an assumed volume for each oxide, which the added thickness mostly repeats.", "note": "This is one small glass. Its step scatters from glass to glass by 0.6 to 1.2 V, depending on the layer, so only the mean of many is a prediction. A state's shares are as the DFT code divides it among the atoms, and another division would give other shares.", "zero_of_the_shifts": "The blank only adds HfO₂ to HfO₂, which should shift nothing, yet its vacuum step lies 0.26 ± 0.05 V from that of the stack with no layer, for an unknown cause. So the zero of these shifts is unsure by about that much, and those from the blank were mostly more negative than the measured ones.", "threshold_shift_of_all_cells_V": {"mean": -0.784, "standard_error": 0.07, "cells": 127, "mean_from_the_stack_with_no_layer": -0.523}, "r2SCAN": {"vacuum_step_hafnia_less_silica_eV": -1.049, "slab_gap_eV": 2.243, "highest_filled_state_shares": {"Si": 0.0, "O": 0.72, "Hf": 0.03, "Pb": 0.24, "V": 0.01}, "lowest_empty_state_shares": {"Si": 0.0, "O": 0.23, "Hf": 0.04, "Pb": 0.04, "V": 0.69}, "threshold_shift_V": -0.884, "largest_force_left_eV_per_angstrom": 0.097, "dopants": {"Pb": {"effective_coordination_number": 3.62, "oxygen_bond_angstrom": 2.328, "share_of_its_oxygens_on_Si": 0.15, "share_of_its_oxygens_on_Hf": 0.75}, "V": {"effective_coordination_number": 4.18, "oxygen_bond_angstrom": 1.745, "share_of_its_oxygens_on_Si": 0.0, "share_of_its_oxygens_on_Hf": 0.67}}, "Si_O_Si_bridges": 46, "oxygens_on_one_Si": 4, "O_O_bonds": 0}, "structure_from_the_learned_potentials": {"cell_angstrom": [10.5, 10.5, 30.0], "elements": "Si O O O O Si Si O O O Si O Si O O Si Si O Si Si O O O O O O O Si O O Si O O O O O O O Si O Si Si O O Si O Si O O O O Si O O O O Si O O O Si O O Si O O Si O O Si Si Si O Hf Hf O O O O O O O O Hf O Hf O O O O O Hf O Hf O Hf O O O O O Hf Hf O O Hf Hf O O O O O Hf Hf O O O O Hf Hf O O O O Hf Hf O O O O Hf Hf O O Hf Hf O Hf Hf O O O Hf O Pb Pb O V O O Pb Pb Pb O O O O Pb O O V O O", "tags": "0000010110110111001010101011001011000011011001010110110111100001101001002212221211111122212121211221211122121112221111221221121112222221122122111111111111111111111", "positions_angstrom": [[2.89, 8.423, 5.959], [7.888, 6.806, 6.308], [8.286, 2.009, 7.286], [9.665, 8.575, 5.811], [4.387, 8.602, 5.384], [7.822, 1.515, 14.107], [6.776, 9.222, 8.841], [4.257, 3.467, 9.889], [0.596, 3.973, 12.98], [8.072, 8.752, 7.977], [0.668, 10.102, 12.49], [10.489, 5.215, 10.607], [1.938, 3.24, 7.026], [7.271, 10.369, 9.912], [6.559, 7.45, 12.244], [9.077, 5.82, 10.084], [1.843, 8.073, 8.5], [3.144, 2.26, 6.547], [7.984, 6.694, 11.944], [1.388, 6.0, 6.501], [6.042, 1.922, 10.743], [4.971, 0.527, 5.794], [4.024, 7.651, 11.694], [1.742, 9.541, 5.602], [7.862, 5.262, 11.075], [8.966, 5.626, 8.496], [8.89, 7.352, 10.685], [0.002, 2.429, 12.813], [0.643, 9.047, 7.959], [0.4, 2.81, 6.722], [0.488, 1.297, 10.252], [2.182, 4.626, 6.264], [7.339, 0.87, 12.667], [9.242, 2.267, 13.793], [7.006, 9.18, 5.549], [5.868, 2.868, 6.238], [1.496, 6.551, 8.033], [10.315, 5.756, 6.204], [2.401, 7.814, 11.633], [6.006, 8.114, 9.795], [8.16, 8.385, 6.383], [6.582, 0.499, 11.281], [7.939, 0.324, 15.215], [10.125, 0.452, 6.332], [8.85, 5.644, 6.872], [2.073, 1.748, 10.339], [0.329, 9.528, 6.422], [2.039, 8.077, 10.082], [4.987, 1.571, 8.298], [10.135, 2.31, 11.217], [1.656, 6.485, 12.264], [9.874, 1.693, 7.303], [0.423, 10.323, 10.886], [5.477, 9.859, 11.697], [2.157, 7.042, 5.524], [8.779, 6.562, 13.307], [5.49, 8.266, 11.326], [2.346, 4.289, 11.155], [9.891, 9.431, 13.133], [5.635, 9.435, 7.714], [4.702, 1.822, 6.705], [6.578, 3.609, 8.6], [3.113, 8.473, 7.576], [1.065, 5.021, 11.788], [8.451, 2.045, 17.398], [1.97, 3.516, 8.611], [2.679, 3.224, 10.009], [10.328, 1.296, 8.788], [8.047, 4.34, 6.408], [5.532, 2.643, 9.398], [7.188, 3.207, 7.13], [5.518, 9.542, 6.101], [3.46, 2.085, 22.788], [10.459, 0.614, 24.181], [8.84, 0.151, 17.052], [6.955, 2.084, 22.793], [5.204, 4.572, 24.558], [5.21, 7.013, 24.609], [1.742, 5.889, 20.598], [5.211, 9.821, 24.554], [8.713, 8.657, 20.95], [1.644, 7.873, 16.345], [6.602, 1.243, 19.887], [3.377, 9.767, 20.46], [2.864, 8.925, 18.674], [10.416, 4.769, 20.399], [10.456, 4.612, 22.601], [10.454, 7.336, 22.796], [10.464, 9.863, 22.597], [3.454, 2.336, 15.071], [1.712, 9.818, 24.552], [1.667, 7.25, 19.103], [3.456, 4.613, 22.603], [3.344, 4.622, 20.422], [10.457, 2.087, 22.795], [5.141, 2.411, 19.168], [1.668, 8.51, 20.926], [3.457, 7.333, 22.798], [8.705, 4.572, 24.557], [3.224, 3.322, 18.888], [6.961, 7.331, 22.79], [1.61, 2.014, 19.316], [1.445, 9.748, 17.232], [10.407, 3.148, 19.129], [1.711, 1.76, 24.605], [3.46, 0.614, 24.18], [7.283, 3.603, 16.668], [8.703, 7.016, 24.616], [2.642, 5.898, 17.905], [0.222, 5.886, 18.473], [4.678, 5.576, 19.079], [3.463, 9.858, 22.598], [6.958, 5.866, 24.185], [8.706, 3.202, 23.083], [5.027, 3.496, 20.925], [4.948, 7.26, 16.945], [1.978, 9.083, 12.567], [8.734, 3.528, 21.006], [6.956, 0.616, 24.184], [8.707, 8.452, 23.081], [5.278, 8.971, 20.805], [1.705, 4.568, 24.557], [8.711, 9.825, 24.549], [0.983, 1.126, 13.094], [8.473, 2.287, 19.511], [1.706, 8.449, 23.081], [3.262, 10.143, 15.989], [1.56, 0.527, 20.63], [6.899, 3.55, 18.748], [5.205, 1.765, 24.611], [5.206, 3.204, 23.083], [5.21, 8.45, 23.082], [1.701, 7.01, 24.611], [6.958, 9.862, 22.6], [10.452, 5.864, 24.186], [7.164, 9.86, 20.379], [1.731, 3.353, 20.95], [1.708, 3.202, 23.081], [3.454, 5.864, 24.188], [0.204, 8.576, 18.674], [8.705, 1.764, 24.61], [6.958, 4.609, 22.602], [10.41, 9.816, 20.367], [2.144, 1.373, 17.38], [6.763, 5.606, 20.586], [4.651, 4.093, 14.332], [0.044, 0.524, 18.522], [4.367, 5.772, 17.307], [10.414, 9.995, 16.056], [8.894, 0.67, 20.619], [3.528, 7.916, 15.079], [8.739, 6.854, 18.068], [1.119, 5.524, 16.248], [3.392, 5.562, 15.56], [5.439, 4.479, 16.554], [5.044, 1.659, 17.192], [3.847, 0.966, 19.668], [8.988, 8.284, 14.651], [8.464, 5.052, 16.641], [8.887, 5.996, 20.186], [3.582, 1.297, 16.372], [7.795, 9.672, 18.423], [6.91, 2.692, 14.8]]}, "structure_after_r2SCAN": {"cell_angstrom": [10.5, 10.5, 30.0], "elements": "Si O O O O Si Si O O O Si O Si O O Si Si O Si Si O O O O O O O Si O O Si O O O O O O O Si O Si Si O O Si O Si O O O O Si O O O O Si O O O Si O O Si O O Si O O Si Si Si O Hf Hf O O O O O O O O Hf O Hf O O O O O Hf O Hf O Hf O O O O O Hf Hf O O Hf Hf O O O O O Hf Hf O O O O Hf Hf O O O O Hf Hf O O O O Hf Hf O O Hf Hf O Hf Hf O O O Hf O Pb Pb O V O O Pb Pb Pb O O O O Pb O O V O O", "tags": "0000010110110111001010101011001011000011011001010110110111100001101001002212221211111122212121211221211122121112221111221221121112222221122122111111111111111111111", "positions_angstrom": [[2.89, 8.423, 5.959], [7.888, 6.806, 6.308], [8.286, 2.009, 7.286], [9.665, 8.575, 5.811], [4.387, 8.602, 5.384], [7.863, 1.556, 14.016], [6.776, 9.222, 8.841], [4.262, 3.505, 9.862], [0.631, 3.987, 12.968], [8.072, 8.752, 7.977], [0.666, 10.1, 12.465], [10.496, 5.247, 10.606], [1.938, 3.24, 7.026], [7.262, 10.393, 9.877], [6.553, 7.444, 12.237], [9.078, 5.83, 10.08], [1.843, 8.073, 8.5], [3.144, 2.26, 6.547], [7.983, 6.704, 11.926], [1.388, 6.0, 6.501], [6.001, 1.922, 10.737], [4.971, 0.527, 5.794], [4.027, 7.675, 11.671], [1.742, 9.541, 5.602], [7.872, 5.264, 11.071], [8.966, 5.626, 8.496], [8.864, 7.364, 10.653], [0.054, 2.443, 12.789], [0.643, 9.047, 7.959], [0.4, 2.81, 6.722], [0.521, 1.301, 10.235], [2.182, 4.626, 6.264], [7.413, 0.907, 12.577], [9.298, 2.295, 13.768], [7.006, 9.18, 5.549], [5.868, 2.868, 6.238], [1.496, 6.551, 8.033], [10.315, 5.756, 6.204], [2.402, 7.826, 11.624], [6.011, 8.121, 9.795], [8.16, 8.385, 6.383], [6.592, 0.512, 11.25], [7.961, 0.357, 15.108], [10.125, 0.452, 6.332], [8.85, 5.644, 6.872], [2.111, 1.745, 10.321], [0.329, 9.528, 6.422], [2.032, 8.082, 10.079], [4.987, 1.571, 8.298], [10.188, 2.331, 11.196], [1.678, 6.493, 12.26], [9.874, 1.693, 7.303], [0.453, 10.328, 10.859], [5.509, 9.866, 11.702], [2.157, 7.042, 5.524], [8.803, 6.588, 13.27], [5.499, 8.274, 11.324], [2.351, 4.302, 11.134], [9.866, 9.421, 13.045], [5.635, 9.435, 7.714], [4.702, 1.822, 6.705], [6.578, 3.609, 8.6], [3.113, 8.473, 7.576], [1.079, 5.037, 11.776], [8.635, 2.161, 17.179], [1.97, 3.516, 8.611], [2.692, 3.232, 10.0], [10.328, 1.296, 8.788], [8.047, 4.34, 6.408], [5.523, 2.653, 9.389], [7.188, 3.207, 7.13], [5.518, 9.542, 6.101], [3.606, 2.178, 22.557], [10.605, 0.708, 23.95], [8.985, 0.249, 16.88], [7.101, 2.178, 22.562], [5.35, 4.665, 24.327], [5.356, 7.107, 24.378], [1.912, 5.985, 20.419], [5.357, 9.915, 24.323], [8.853, 8.759, 20.715], [1.814, 7.969, 16.074], [6.737, 1.336, 19.623], [3.516, 9.894, 20.23], [2.988, 9.05, 18.449], [10.586, 4.851, 20.182], [10.602, 4.706, 22.37], [10.6, 7.429, 22.565], [10.61, 9.957, 22.366], [3.589, 2.42, 14.805], [1.858, 9.912, 24.321], [1.816, 7.36, 18.939], [3.602, 4.707, 22.372], [3.487, 4.7, 20.194], [10.603, 2.181, 22.564], [5.284, 2.519, 18.92], [1.814, 8.618, 20.705], [3.603, 7.427, 22.567], [8.851, 4.666, 24.326], [3.355, 3.435, 18.628], [7.107, 7.425, 22.559], [1.765, 2.096, 19.071], [1.6, 9.814, 16.973], [10.564, 3.241, 18.902], [1.857, 1.854, 24.374], [3.606, 0.708, 23.948], [7.488, 3.739, 16.482], [8.849, 7.11, 24.385], [2.832, 6.079, 17.732], [0.396, 5.987, 18.301], [4.871, 5.631, 18.853], [3.609, 9.952, 22.367], [7.104, 5.959, 23.954], [8.852, 3.296, 22.852], [5.16, 3.576, 20.687], [5.166, 7.354, 16.742], [1.977, 9.087, 12.56], [8.889, 3.623, 20.776], [7.102, 0.71, 23.953], [8.853, 8.545, 22.85], [5.412, 9.08, 20.577], [1.851, 4.662, 24.326], [8.857, 9.918, 24.318], [1.003, 1.118, 13.07], [8.624, 2.382, 19.295], [1.852, 8.543, 22.85], [3.397, 10.215, 15.714], [1.702, 0.627, 20.406], [7.065, 3.661, 18.53], [5.351, 1.859, 24.38], [5.352, 3.298, 22.852], [5.356, 8.544, 22.851], [1.847, 7.104, 24.38], [7.104, 9.955, 22.369], [10.598, 5.958, 23.955], [7.292, 9.964, 20.162], [1.887, 3.437, 20.712], [1.854, 3.296, 22.85], [3.6, 5.957, 23.957], [0.344, 8.662, 18.449], [8.851, 1.858, 24.379], [7.104, 4.703, 22.371], [10.544, 9.921, 20.143], [2.277, 1.443, 17.122], [6.922, 5.722, 20.369], [4.844, 4.182, 14.16], [0.185, 0.62, 18.308], [4.555, 5.874, 17.109], [10.51, 10.025, 15.858], [9.023, 0.77, 20.405], [3.75, 7.992, 14.895], [8.904, 6.995, 17.936], [1.28, 5.635, 16.082], [3.564, 5.65, 15.42], [5.622, 4.576, 16.36], [5.134, 1.736, 16.958], [3.972, 1.098, 19.448], [8.982, 8.318, 14.611], [8.656, 5.189, 16.453], [9.056, 6.089, 20.02], [3.707, 1.371, 16.099], [7.936, 9.746, 18.217], [6.968, 2.763, 14.66]]}, "run_times": ["melt and quench of 2 cells with the learned potential PET-MAD, 64 runs (163 atoms): 3,244 to 5,828 s each on 4 vCPUs (AMD EPYC, Intel Xeon).", "r²SCAN relaxation, 127 runs (163 atoms): 108 to 819 s each on 16 vCPUs (AMD EPYC, Intel Xeon).", "HSE06 single point, 4 runs (163 atoms): 756 to 891 s each on 16 vCPUs (AMD EPYC)."]}